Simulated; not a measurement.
{"formula": "Co2P", "space_group": "Pnma", "property": "surface energy and work function", "of": {"face": "(0 0 1)", "terminations": ["Co, with P at 0.28 Å beneath it as cut", "Co, with P at 0.30 Å beneath it as cut"]}, "method": {"name": "r²SCAN on a slab", "program": "dft", "known_error": "In our r²SCAN tests on four faces of Fe and Ni, work functions were 0.25 to 1.0 eV too low, and Fe's mean surface energy matched measurement; other magnets' are untested."}, "notes": ["The slab was started in the crystal's magnetic order, and no other was tried at the face.", "The surface stress is rough: in our test on one face of a metal, it went from 0.8 to 1.9 N/m with the mesh and the thickness.", "The moments are sizes, for each element's outermost atoms, however deep those lie. Each is within a sphere whose radius is about 0.4 of its atom's shortest bond, so a change in that bond at the face changes the value by that alone.", "The cut breaks 30.3 Co–Co (2.63 to 2.65 Å) and 30.3 Co–P (2.12 to 2.49 Å) bonds per nm², for the two new faces together.", "The slab's two sides differ, so its energy and stress are their means, and any pair of numbers is in the order of the terminations.", "The slab is bare and stoichiometric. A learned potential (PET-OMat) chose its cut and starting positions, from which r²SCAN relaxed it, with its middle held. A reconstruction may have been missed, and no other thickness was tried.", "The remaining notes are on the crystal's structure and ground state.", "A real form can lie above another if it is made at high pressure or temperature. DFT can also misrank two forms, as r²SCAN puts rutile above anatase, and hcp Co above bcc.", "r²SCAN puts the magnetic metals Cr, Fe and Co too low in energy beside many of their compounds, so one that has been made can seem unstable, most of all where that element is among its competing phases.", "r²SCAN can give a metal moments that are too large, or that the real one lacks, and can choose the wrong order."], "caution": "The crystal's structure or ground state is in some doubt; see the notes after the results.", "structure": {"cell": {"a": 5.737, "b": 3.455, "c": 6.435}, "sites": [["Co", "4c", 0.0374, 0.25, 0.1673], ["Co", "4c", 0.1397, 0.25, 0.5656], ["P", "4c", 0.2597, 0.25, 0.878]], "relaxed_in": "r²SCAN", "starting_structure": "a measured one from the Crystallography Open Database", "slab": {"atoms": 48, "thickness_A": 12.9, "surface_cell": {"a": 3.45, "b": 11.47, "gamma": 90.0}}}, "values": {"mean_surface_energy_J_per_m2": 2.0, "work_function_eV": [4.72, 4.75], "mean_tensile_surface_stress_averaged_over_directions_N_per_m": 1.8, "outer_atoms_move_out_from_slab_middle_A": [{"Co": -0.2}, {"Co": -0.22}], "moment_within_spheres_of_topmost_atoms_μB": [{"Co": 1.68}, {"Co": 1.56}], "their_moment_within_spheres_in_the_crystal_μB": [{"Co": 1.23}, {"Co": 1.22}]}, "ground_state": {"method": "r²SCAN", "program": "dft", "energy_above_hull_meV_per_atom": 50, "magnetic_order": "antiferromagnetic"}, "notes_on_the_results": {"notes": ["The remaining notes are on the crystal's structure and ground state.", "The crystal lies 50 meV per atom above another structure of this formula, one built by analogy with a form of Rh₂P, in space group Fm-3m.", "In its magnetic order, a distortion shifts atoms by up to 0.01 Å, which is averaged out in the structure that is given."]}, "run_times": {"this_property": ["The learned potential PET-OMat, first guess at the structure, which DFT may not use (24 atoms): 9 s on 4 vCPUs (AMD EPYC).", "The learned potential PET-OMat, screening and relaxations of candidate slabs, 3 runs (at most 96 atoms): from 1.8 min (1 face) to 4.1 min (9 faces) on 16 vCPUs, summing to 9.6 min.", "r²SCAN relaxation in a fixed cell, 4 runs (48 atoms, spin-polarised, cell with vacuum): from 89 s (33 k-points, 6 steps) to 4.1 min (55 k-points, 5 steps) on 16 vCPUs (AMD EPYC), summing to 11 min.", "r²SCAN single point, 7 runs (spin-polarised): from 1.9 min (48 atoms, 80 k-points, cell with vacuum) to 3.3 min (48 atoms, 112 k-points, cell with vacuum) on 16 vCPUs (AMD EPYC), summing to 17 min.", "Together these used 10 vCPU-hours.", "These runs were for 4 cuts of its faces together."]}}